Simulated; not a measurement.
{"formula": "Ba4PdP2", "space_group": "I-42d", "property": "second-order optical susceptibility", "method": {"name": "r²SCAN perturbation theory to third order, for the electrons at low frequency with the ions held, on the structure from r²SCAN+rVV10", "program": "The DFT code, with our own scripts for the figures over directions", "known_error": "In our tests on CdTe, ZnGeP₂, GaAs and ZnO, whose gaps in r²SCAN are under 1.5 eV, the largest entries were 1.2, 1.2, 1.35 and 3.2 times those measured with infrared light (ZnO's by Zu et al., arXiv:2304.14532), and a smaller entry was far rougher."}, "notes": ["The response has local fields but no excitons, and keeps r²SCAN's own gap, which is about 1.2 eV on its k-mesh, though a mesh can miss the band edges.", "d is half of χ⁽²⁾, in Voigt's notation with x, y and z along a, b and c. Symmetry, and Kleinman's at low frequency, gives the entries that aren't listed, and all change sign in the inverted crystal.", "A powder's d is Kurtz and Perry's root mean square over orientations, which ignores phase matching. The largest d is a size, without its sign.", "Miller's ratio is the powder's d over the cube of the mean linear susceptibility.", "A direction in square brackets is a lattice vector's."], "caution": "The crystal's structure or ground state is in some doubt; see the notes after the results.", "values": {"powder_d_pm_per_V": 23.1, "largest_d_with_pump_and_harmonic_polarised_alike_pm_per_V": 31.5, "light_polarised_for_that_d": "along [111]", "d_pm_per_V": {"d14": 27.3}, "refractive_indices_for_light_polarised": {"across c": 3.107, "along c": 3.739}, "miller_ratio_pm_per_V": 0.022}, "structure": {"cell": {"a": 9.713, "c": 9.706}, "sites": [["Ba", "16e", 0.0712, 0.1804, 0.3112], ["Pd", "4a", 0, 0, 0], ["P", "8d", 0.3744, 0.25, 0.125]], "relaxed_in": "r²SCAN+rVV10", "starting_structure": "a calculated one from the Alexandria database"}, "ground_state": {"method": "r²SCAN+rVV10", "program": "dft", "energy_above_hull_meV_per_atom": 0, "magnetic_order": "none"}, "notes_on_the_results": {"notes": ["The remaining notes are on the crystal's structure and ground state.", "At its size, the gap in r²SCAN+rVV10 is typically 20 to 40% too narrow, by our tests, and can be under half the real one."]}, "run_times": {"this_property": ["r²SCAN DFPT Raman tensors and χ⁽²⁾ with their ground state (14 atoms, 3×3×3 k-mesh, 7×7×7 k-mesh for the density and further k-points of its own for the field's response): 21 min on 16 vCPUs (AMD EPYC)."]}}